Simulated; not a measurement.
{"formula": "C6H7BrO3", "space_group": "P2_12_12_1", "property": "refractive index and optical absorption", "method": {"name": "r²SCAN+rVV10 by independent particles, moved to HSE06's gap, without excitons, local fields, phonons or spin–orbit coupling", "program": "dft", "known_error": "In our tests on three crystals of molecules or rare-gas atoms the refractive index was 6 to 9% too high, partly because their relaxed cells are denser than the measured ones."}, "notes": ["Local fields, which are strong in a molecule or a molecular ion, would lower the index most along its bonds, and can halve the birefringence, though they hardly changed a carbonate's.", "The onsets rest on HSE06's gap, which is too narrow in such crystals, and leave out excitons, which lower a real edge and so take back much of that error, or reverse it. In our two tests, that gap lay 0.3 and 0.4 eV above the measured edge of absorption.", "The remaining notes are on the crystal's structure and ground state.", "In a crystal of molecules, the gap in r²SCAN+rVV10 was typically 35 to 45% narrower than by G₀W₀ in our tests."], "structure": {"cell": {"a": 6.341, "b": 8.372, "c": 12.366}, "sites": [["C", "4a", 0.0235, 0.1794, 0.1755], ["C", "4a", 0.0422, 0.5949, 0.4089], ["C", "4a", 0.1025, 0.4437, 0.8282], ["C", "4a", 0.1147, 0.7229, 0.2307], ["C", "4a", 0.1725, 0.3553, 0.7331], ["C", "4a", 0.2374, 0.4643, 0.9278], ["H", "4a", 0.0653, 0.9589, 0.6573], ["H", "4a", 0.0922, 0.2513, 0.3917], ["H", "4a", 0.0552, 0.3065, 0.6779], ["H", "4a", 0.1363, 0.8533, 0.23], ["H", "4a", 0.1842, 0.2231, 0.1806], ["H", "4a", 0.1672, 0.3969, 0.9949], ["H", "4a", 0.1613, 0.6483, 0.0226], ["O", "4a", 0.0158, 0.6733, 0.132], ["O", "4a", 0.1795, 0.5268, 0.7352], ["O", "4a", 0.2369, 0.6296, 0.9536], ["Br", "4a", 0.1533, 0.0412, 0.9791]], "relaxed_in": "r²SCAN+rVV10", "starting_structure": "a measured one from the Crystallography Open Database"}, "values": {"refractive_index_at_long_wavelengths": 1.71, "electronic_permittivity": 2.93, "refractive_index_at_589_nm": 1.74, "refractive_index_at_589_nm_by_polarisation": {"along a": 1.69, "along b": 1.69, "along c": 1.83}, "birefringence_at_long_wavelengths": 0.128, "birefringence_at_589_nm": 0.142, "abbe_number": 41, "onset_of_direct_absorption_at_1_per_μm_eV": 5.53, "onset_above_band_gap_eV": 0.17, "onset_of_direct_absorption_at_10_per_μm_eV": 5.62, "direct_absorption_at_589_nm_per_μm": 0, "efficiency_of_an_ideal_solar_cell_0.5_μm_thick_by_direct_absorption_percent": 0.0}, "ground_state": {"method": "r²SCAN+rVV10", "program": "dft", "energy_above_hull_meV_per_atom": 347, "magnetic_order": "none"}, "notes_on_the_results": {"notes": ["Every transition is moved up by 0.97 eV, which makes the least direct gap 5.36 eV, as in HSE06. That is also its band gap.", "The transition across r²SCAN+rVV10's least direct gap, at Γ, is forbidden or nearly so: its Kane energy 2|p|²/m is under 0.01 eV. The first transition at that point whose mean Kane energy is 1 eV or more lies 0.24 eV higher.", "Some polarisation reaches 1 per μm at 5.49 eV, and at 5.68 eV all of them do, a spread of 0.18 eV. By axis, it is first reached at 5.68 eV along a, 5.55 eV along b and 5.49 eV along c.", "Up to 12 eV, the mean ε₂, smoothed by 0.1 eV, has 5 peaks, of which the lowest in energy and the most prominent are 2.8 at 5.9 eV, 1.9 at 7.7 eV, 2.8 at 9.5 eV and 3.5 at 10.9 eV.", "The remaining notes are on the crystal's structure and ground state.", "Its volume ends 5% smaller than in the measured structure from which it began. The calculation leaves out thermal and zero-point expansion."]}, "run_times": {"this_property": ["HSE06 single point with band energies (68 atoms, 12 k-points, bands at 6 k-points): 49 s on 32 vCPUs (Intel Xeon).", "r²SCAN+rVV10 single point with independent-particle optics (68 atoms, 36 k-points, 18-point k-mesh for the optics, 273 bands, k·p interpolation between the k-points): 64 s on 16 vCPUs (AMD EPYC).", "r²SCAN+rVV10 single point with independent-particle optics (68 atoms, 36 k-points, 1 k-point for the optics, 102 empty bands): 51 s on 16 vCPUs (Intel Xeon).", "Together these used 57 vCPU-minutes."]}}